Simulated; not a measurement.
{"formula": "Sc6Si2PSe3", "space_group": "C2/m", "property": "orbital make-up of the electronic states", "method": {"name": "r²SCAN, with Löwdin's projections of the states", "program": "our DFT code", "known_error": "In our tests on 61 crystals, our DFT code and VASP agreed within 0.05 eV on a centre and 1 point on a share nine times in ten, but another choice of orbitals often changes a share by 10 to 60% of itself, and typically moves a centre by 0.1 eV, or by 0.3 for an early metal's d and 0.7 for a metal's p."}, "notes": ["Our DFT code projects the states on free atoms' orbitals, made orthogonal by Löwdin's method, and our own script averages over energy, so counts and shares are approximate.", "A shell's centre is the mean energy of the middle 80% of its filled states, over all its element's atoms, and its marks are the means around their 10% and 90% points. Its count includes its share of the bonds, so a formally empty shell has one too.", "Energies are from the Fermi level, and states are counted down to −17 eV. A shell may have gaps between its marks, so its centre is a mean and needn't be a level. Weight in a distant band can pull a mark far out, and the centre too.", "Densities of states are of both spins, and are converged to about 5%, except beside narrow peaks and in dips. Those at the Fermi level are averaged over about 0.1 eV, so beside a steep edge they take in its tail.", "The rest of the states lies in shells that aren't named, such as most elements' outer s, or in no orbital, as between the atoms. Most metals' empty p shells aren't projected on, so their neighbours' counts and shares take in part of that weight.", "The d shell of Sc is wide enough to take in part of the neighbours' states, so its weight in the filled states and at the Fermi level can be too high.", "These states are calculated without spin–orbit coupling, which would split Se 4p."], "structure": {"cell": {"a": 16.878, "b": 3.836, "c": 7.761, "beta": 104.14}, "sites": [["Sc", "4i", 0.162, 0, 0.0925], ["Sc", "4i", 0.1689, 0, 0.5758], ["Sc", "4i", 0.495, 0, 0.7618], ["Si", "4i", 0.3332, 0, 0.6664], ["P", "2a", 0, 0, 0], ["Se", "2c", 0, 0, 0.5], ["Se", "4i", 0.3344, 0, 0.1651]], "relaxed_in": "r²SCAN", "starting_structure": "a calculated one from the Alexandria database"}, "values": {"filled_shells": {"Sc 3d": {"electrons_per_atom": 1.8, "centre_eV": -2.8, "lower_mark_eV": null, "upper_mark_eV": -0.7}, "Si 3p": {"electrons_per_atom": 3.4, "centre_eV": -1.94, "lower_mark_eV": -4.1, "upper_mark_eV": -1.0}, "P 3p": {"electrons_per_atom": 4.1, "centre_eV": -3.31, "lower_mark_eV": -4.9, "upper_mark_eV": -2.2}, "Se 4p": {"electrons_per_atom": 4.8, "centre_eV": -4.44, "lower_mark_eV": -5.7, "upper_mark_eV": -3.0}}, "states_at_the_fermi_level_per_eV_per_atom": 0.21, "mean_states_per_eV_per_atom_in_ranges_from_the_fermi_level": {"−1.5 to 0 eV": 0.32, "−0.3 to 0 eV": 0.18, "0 to 0.3 eV": 0.28, "0 to 1.5 eV": 0.53}, "shares_at_the_fermi_level_percent": {"Sc 3d": 79, "Si 3p": 9, "Se 4p": 6, "P 3p": 2, "the rest": 6}, "states_at_the_fermi_level_per_eV_per_atom_of_its_element": {"Sc 3d": 0.33, "Si 3p": 0.11, "P 3p": 0.039, "Se 4p": 0.046}}, "ground_state": {"method": "r²SCAN", "program": "our DFT code", "energy_above_hull_meV_per_atom": 30, "magnetic_order": "none"}, "notes_on_the_results": {"notes": ["Part of Sc 3d lies far down, among the s bands, which pull its lower mark down to −7.2 eV, so that isn't given as a value.", "Within 1.5 eV of the Fermi level the density of states, per eV and atom and averaged over about 0.1 eV, is highest (1.06) at the upper end of that range. Within 1.5 eV of the Fermi level it is lowest (0.13) at −0.45 eV."]}, "run_times": {"this_property": ["Our DFT code, r²SCAN single point with density of states (12 atoms, 500 k-points, 2,916-point k-mesh for the density of states): 83 s on 16 vCPUs (AMD EPYC)."]}}